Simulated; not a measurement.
{"formula": "Ba6SrCa8", "space_group": "R-3", "property": "electric field gradients and quadrupole couplings", "method": {"name": "r²SCAN", "program": "dft", "known_error": "In our tests on 74 crystals, none a known magnet or with a U, 83 quadrupole couplings lay typically 10% from the measured ones, but small ones can be far off, and in four salts with nearly degenerate d orbitals Fe's Mössbauer splittings were mostly 1.6 to 3 times too large."}, "caution": "Some of these results are doubtful; see the notes after them.", "values": {"sites": null}, "structure": {"cell": {"a": 10.33, "c": 25.669}, "sites": [["Ba", "18f", 0.0106, 0.2449, 0.713], ["Sr", "3a", 0, 0, 0], ["Ca", "6c", 0, 0, 0.4274], ["Ca", "18f", 0.0564, 0.7996, 0.1338]], "relaxed_in": "r²SCAN", "starting_structure": "a calculated one from the Alexandria database"}, "ground_state": {"method": "r²SCAN", "program": "dft", "energy_above_hull_meV_per_atom": 60, "magnetic_order": "antiferromagnetic"}, "notes_on_the_results": {"notes": ["The run for the nuclei lost most of the crystal's weak moments, so its values aren't those of the magnetic state.", "The gradients are for atoms at rest. Vzz is the tensor's principal value of largest size, in 10²¹ V/m², and η its asymmetry. C_Q is the size of eQVzz/h, for ¹³⁷Ba, which has spin 3/2 and Q = +236 mb (Stone, IAEA, INDC(NDS)-0833, 2021). A site's number counts its element's sites in the structure's order. None is given as a value, since a gradient at Ba didn't settle.", "The gradient at Ba didn't settle, since its Vzz of about −4.34 changes by 1.82 on a coarser mesh of k-points.", "Vzz at other sites: Sr −5.17, Ca1 −0.71, Ca2 +0.64. Vzz at Ca is unsure, since it changes much with the k-points.", "At another element's site that isn't called unsure, a coarser mesh of k-points may change the gradient by up to a quarter, or by 0.04 × 10²¹ V/m² where it is small.", "The remaining notes are on the crystal's structure and ground state.", "Only some starts reach its moments, and DFT often gives such a metal moments that the real one lacks, so this one's may not be real."]}, "run_times": {"this_property": ["r²SCAN single point with electric field gradients, 2 runs (30 atoms, spin-polarised): 14 min (64 k-points) and 21 min (32 k-points) on 16 vCPUs."]}}